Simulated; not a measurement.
{"formula": "Cs2IrF6", "space_group": "P-3m1", "property": "orbital make-up of the electronic states", "method": {"name": "r²SCAN, with Löwdin's projections of the states", "program": "our DFT code", "known_error": "In our tests on 61 crystals, our DFT code and VASP agreed within 0.05 eV on a centre and 1 point on a share nine times in ten, but another choice of orbitals often changes a share by 10 to 60% of itself, and typically moves a centre by 0.1 eV, or by 0.3 for an early metal's d and 0.7 for a metal's p."}, "notes": ["Our DFT code projects the states on free atoms' orbitals, made orthogonal by Löwdin's method, and our own script averages over energy, so counts and shares are approximate.", "A shell's centre is the mean energy of the middle 80% of its filled states, over all its element's atoms, and its marks are the means around their 10% and 90% points. Its count includes its share of the bonds, so a formally empty shell has one too.", "What a shell has below the lowest energy that is counted, as in the 2s bands of N, O and F, is left out, so its count can be short.", "Energies are from the valence-band top, and states are counted down to −12 eV, or −17 for Cs 5p. A shell may have gaps between its marks, so its centre is a mean and needn't be a level. Weight in a distant band can pull a mark far out, and the centre too.", "The shares of the highest filled and the lowest empty state are means over any states that are degenerate with them. Those within 0.3 eV can differ, since a flatter band nearby can outweigh that state.", "The rest of the states lies in shells that aren't named, such as most elements' outer s, or in no orbital, as between the atoms. Most metals' empty p shells aren't projected on, so their neighbours' counts and shares take in part of that weight.", "The empty d shell of Cs isn't projected on, so the other atoms' shares take in part of that weight.", "These states are calculated without spin–orbit coupling, which would split Cs 5p and Ir 5d.", "The remaining notes are on the crystal's structure and ground state.", "With spin–orbit coupling a gap in r²SCAN is usually too narrow, so it needn't be nearer the real one than the gap without.", "The magnetic orders were compared without spin–orbit coupling, which is strong on Ir, and can change which is lowest.", "r²SCAN can choose the wrong magnetic order, or give one to a crystal that really has none."], "caution": "The crystal's structure or ground state is in some doubt; see the notes after the results.", "values": {"filled_shells": {"Cs 5p": {"electrons_per_atom": 6.0, "centre_eV": -6.83, "lower_mark_eV": -7.4, "upper_mark_eV": -5.3}, "Ir 5d": {"electrons_per_atom": 6.4, "centre_eV": -3.25, "lower_mark_eV": -6.9, "upper_mark_eV": -0.1}, "F 2p": {"electrons_per_atom": 5.6, "centre_eV": -4.35, "lower_mark_eV": -6.7, "upper_mark_eV": -2.8}}, "shares_within_0.3_eV_of_the_valence_band_top_percent": {"Ir 5d": 65, "F 2p": 33, "the rest": 1}, "shares_within_0.3_eV_of_the_conduction_band_bottom_percent": {"Ir 5d": 72, "F 2p": 26, "the rest": 1}, "shares_of_the_highest_filled_state_percent": {"Ir 5d": 65, "F 2p": 34, "the rest": 1}, "shares_of_the_lowest_empty_state_percent": {"Ir 5d": 72, "F 2p": 26, "the rest": 2}}, "structure": {"cell": {"a": 6.237, "c": 4.991}, "sites": [["Cs", "2d", "1/3", "2/3", 0.2925], ["Ir", "1a", 0, 0, 0], ["F", "6i", 0.1504, 0.8496, 0.7835]], "relaxed_in": "r²SCAN", "starting_structure": "a measured one from the Crystallography Open Database"}, "ground_state": {"method": "r²SCAN", "program": "our DFT code", "energy_above_hull_meV_per_atom": 0, "magnetic_order": "antiferromagnetic", "kind_of_order_is_decided_in_this_method": false}, "notes_on_the_results": {"notes": ["The highest energy at which Cs 5p holds most of the states is −6.67 eV, with no empty range between that and the next filled states.", "The remaining notes are on the crystal's structure and ground state.", "The magnetic order is undecided, since the lowest states are too close to rank with confidence.", "The gap depends on the order: in r²SCAN and on the same k-points, another state, with a net moment of 1.0 μB per formula unit, has a gap that is 0.06 eV narrower.", "Without a U, the gap in r²SCAN of a compound with moments on an open d shell can be several times too narrow.", "Spin–orbit coupling takes the ground state's largest spin moment from 0.52 to 0.29 μB."]}, "run_times": {"this_property": ["Our DFT code, r²SCAN single point with density of states (18 atoms, 108 k-points, 600-point k-mesh for the density of states, spin-polarised): 41 s on 16 vCPUs (AMD EPYC)."]}}